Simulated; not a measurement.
{"material": "amorphous SiO₂/largely crystalline HfO₂ with an oxide layer of 50% Be and 50% Zr", "family": "dipole layers between amorphous silica and largely crystalline hafnia", "design": {"dopant": "Zr", "codopant": "Be", "share": 50}, "added_cations_1e14_per_cm2": {"Be": 3.63, "Zr": 3.63}, "method": "Learned potentials made this structure. NEP89 quenched the two films, and PET-MAD relaxed them, and then, with every mass set to 25 u, melted the middle of the stack at 5000 K, held it at 3200 K for 4.5 ps, cooled it to 1400 K in 9 ps and then to 100 K, and relaxed it. r²SCAN at 500 eV (PAW, Γ point, dipole correction) then relaxed it for up to 12 steps, towards 0.12 eV/Å. Atoms tagged 0 stayed where the potentials put them, and those tagged 2 moved as one body. The undoped stacks' and crystalline oxides' values were calculated beforehand in the DFT code, with the same PAW files. A threshold shift is the vacuum step of a blank, which is the same stack with a layer of HfO₂, less this stack's.", "check_against_measurements": "This method missed its check: for six elements, differences between mean shifts were 0.32 V off, where 0.25 was allowed and predicting no change gives 0.44. That supports a large change's direction, and not its size. The other quantities are unchecked. No measured shift was compared for Be. No measured shift was compared for Zr.", "limits": "There is no silicon channel, gate metal or fixed charge, and the layer was put at the interface by hand. The potentials have no explicit long-range electrostatics. PET-MAD's energies favour large dipoles more than r²SCAN's do, so it probably exaggerates differences between layers. The slab's free faces can set its gap. The melt's height is fixed by an assumed volume for each oxide, which the added thickness mostly repeats.", "note": "This is one small glass. Its step scatters from glass to glass by 0.6 to 1.2 V, depending on the layer, so only the mean of many is a prediction. A state's shares are as the DFT code divides it among the atoms, and another division would give other shares.", "zero_of_the_shifts": "The blank only adds HfO₂ to HfO₂, which should shift nothing, yet its vacuum step lies 0.26 ± 0.05 V from that of the stack with no layer, for an unknown cause. So the zero of these shifts is unsure by about that much, and those from the blank were mostly more negative than the measured ones.", "threshold_shift_of_all_cells_V": {"mean": 0.034, "standard_error": 0.067, "cells": 128, "mean_from_the_stack_with_no_layer": 0.299}, "r2SCAN": {"vacuum_step_hafnia_less_silica_eV": -1.003, "slab_gap_eV": 3.986, "highest_filled_state_shares": {"O": 0.94, "Si": 0.0, "Hf": 0.06, "Be": 0.0, "Zr": 0.0}, "lowest_empty_state_shares": {"O": 0.39, "Si": 0.0, "Hf": 0.61, "Be": 0.0, "Zr": 0.0}, "threshold_shift_V": -0.672, "largest_force_left_eV_per_angstrom": 0.116, "dopants": {"Be": {"effective_coordination_number": 2.84, "oxygen_bond_angstrom": 1.571, "share_of_its_oxygens_on_Si": 0.64, "share_of_its_oxygens_on_Hf": 0.36}, "Zr": {"effective_coordination_number": 5.06, "oxygen_bond_angstrom": 2.077, "share_of_its_oxygens_on_Si": 0.3, "share_of_its_oxygens_on_Hf": 0.7}}, "Si_O_Si_bridges": 38, "oxygens_on_one_Si": 19, "O_O_bonds": 0}, "structure_from_the_learned_potentials": {"cell_angstrom": [10.5, 10.5, 29.0], "elements": "O O O Si O O O Si Si Si O O O O Si O O O O O O O O O O Si Si O O O Si Si O Si O O Si O O O Si Si Si O Si O O Si O O O O O O O O Si O Si O O Si Si O Si O Si Si O Si O O O Hf O O Hf O O Hf O O O Hf O O Hf Hf Hf O O Hf Hf O O O Hf Hf O O O O O O O Hf O Hf Hf Hf O O O O O O O Hf O O Hf O O Hf O Hf O O O Hf Hf O Hf O O O O O O O O Hf Hf O O O O O O Be Be Be Be O O O Zr O Zr O O Zr O Zr", "tags": "10011101101011011000001010011010111000100000101001110010001011000011011122122111111212222111221121222212211112121222111122112111111121211222212111111111111111111111", "positions_angstrom": [[6.532, 4.068, 13.039], [8.244, 7.063, 5.472], [1.873, 1.411, 7.291], [7.54, 3.546, 14.25], [10.415, 5.407, 16.351], [2.638, 6.373, 10.43], [1.326, 9.439, 7.56], [6.017, 6.644, 8.784], [9.555, 2.435, 9.908], [7.905, 9.722, 8.767], [7.605, 1.93, 14.351], [9.821, 8.393, 6.75], [9.044, 9.928, 12.096], [4.654, 5.875, 12.165], [4.308, 3.884, 6.68], [1.907, 2.162, 12.71], [5.041, 3.655, 10.863], [9.495, 9.501, 9.097], [7.973, 9.884, 5.556], [5.726, 4.216, 5.957], [7.394, 2.097, 5.824], [3.8, 10.243, 7.785], [9.074, 4.0, 14.008], [7.485, 3.846, 7.873], [5.668, 6.538, 7.316], [7.238, 3.66, 6.26], [0.405, 1.994, 7.04], [0.285, 2.233, 10.882], [7.32, 5.956, 9.485], [1.698, 5.361, 8.027], [3.524, 6.984, 15.697], [2.68, 9.256, 8.408], [2.507, 3.643, 10.437], [2.653, 9.677, 11.59], [8.342, 1.566, 10.539], [7.784, 0.582, 7.886], [1.443, 4.853, 6.496], [3.001, 4.612, 5.986], [3.903, 3.703, 13.374], [8.394, 4.509, 5.482], [8.338, 4.94, 8.731], [3.43, 1.327, 7.68], [1.965, 6.646, 8.966], [0.536, 7.417, 9.023], [7.826, 0.208, 11.371], [4.382, 4.26, 8.284], [9.192, 4.139, 9.942], [0.031, 8.687, 8.153], [7.431, 8.528, 7.728], [2.516, 9.691, 9.97], [2.769, 6.966, 17.216], [3.559, 8.518, 15.1], [0.649, 3.451, 6.403], [0.347, 5.81, 5.693], [7.156, 9.772, 10.162], [4.195, 2.248, 6.593], [9.213, 5.822, 6.008], [9.158, 5.789, 7.635], [5.052, 4.298, 12.404], [9.852, 1.128, 6.16], [6.556, 0.387, 12.35], [1.415, 3.179, 11.568], [8.248, 0.815, 6.332], [3.086, 7.684, 8.347], [8.273, 8.459, 6.313], [10.147, 2.132, 8.436], [4.024, 6.918, 11.128], [3.942, 3.415, 9.684], [3.798, 1.894, 9.153], [1.182, 2.757, 18.397], [1.232, 9.67, 12.248], [5.156, 7.234, 9.998], [9.167, 1.078, 21.253], [5.244, 9.914, 21.953], [2.77, 5.941, 14.735], [3.97, 2.772, 23.151], [5.443, 6.235, 21.641], [4.881, 9.527, 19.852], [9.468, 7.976, 20.787], [3.685, 4.266, 18.989], [0.79, 2.309, 16.911], [8.095, 6.376, 14.727], [3.226, 9.627, 18.008], [2.863, 7.797, 22.897], [7.636, 7.531, 17.509], [1.075, 4.448, 21.458], [5.337, 2.701, 21.61], [7.797, 1.035, 22.789], [0.406, 6.444, 21.44], [9.26, 0.019, 16.827], [5.097, 2.676, 19.455], [8.817, 1.027, 18.633], [2.623, 4.45, 22.76], [3.424, 9.752, 23.346], [9.015, 3.998, 21.044], [7.28, 6.694, 20.582], [0.005, 2.646, 21.718], [4.088, 0.721, 19.062], [6.043, 8.183, 22.442], [6.892, 6.022, 23.138], [3.83, 4.355, 21.115], [6.358, 4.42, 21.234], [4.429, 3.973, 17.258], [8.757, 9.556, 22.751], [1.169, 8.392, 21.988], [0.827, 6.266, 17.852], [3.192, 1.326, 14.708], [3.62, 10.312, 16.067], [8.015, 4.956, 19.54], [8.018, 7.656, 22.312], [0.007, 2.379, 19.446], [9.166, 2.704, 23.27], [4.527, 6.155, 19.378], [1.492, 2.78, 23.323], [1.594, 6.206, 23.202], [1.147, 0.789, 21.782], [7.818, 9.934, 19.234], [8.909, 8.362, 18.735], [8.487, 9.216, 14.786], [1.589, 10.362, 15.976], [10.255, 9.885, 21.189], [3.897, 7.825, 21.239], [5.086, 6.644, 15.935], [1.222, 1.796, 14.993], [6.181, 0.092, 23.528], [6.908, 6.14, 16.311], [10.322, 10.029, 19.265], [7.867, 2.943, 18.91], [10.497, 7.584, 14.39], [3.522, 7.876, 19.176], [10.422, 9.252, 15.643], [6.926, 4.027, 15.704], [7.929, 4.348, 22.636], [5.647, 10.194, 15.049], [6.46, 0.973, 21.224], [1.718, 7.025, 19.703], [10.429, 0.506, 14.152], [6.691, 2.787, 23.119], [9.322, 6.081, 22.648], [3.847, 0.975, 21.275], [4.048, 6.063, 23.16], [7.572, 0.357, 15.474], [2.723, 1.171, 22.921], [1.43, 3.834, 14.625], [7.245, 1.292, 17.192], [2.584, 2.171, 19.005], [6.773, 5.011, 18.018], [3.691, 8.345, 11.906], [0.632, 4.518, 12.05], [9.843, 5.1, 11.496], [3.249, 1.577, 13.16], [2.834, 4.458, 14.299], [10.438, 10.318, 12.738], [10.462, 8.063, 17.357], [9.718, 6.0, 19.181], [9.28, 6.282, 12.162], [8.507, 7.713, 13.329], [3.69, 0.261, 12.3], [10.475, 5.385, 14.414], [6.565, 8.107, 12.861], [1.657, 4.377, 18.458], [6.193, 3.0, 17.535], [4.685, 1.164, 17.241], [5.338, 9.536, 13.162]]}, "structure_after_r2SCAN": {"cell_angstrom": [10.5, 10.5, 29.0], "elements": "O O O Si O O O Si Si Si O O O O Si O O O O O O O O O O Si Si O O O Si Si O Si O O Si O O O Si Si Si O Si O O Si O O O O O O O O Si O Si O O Si Si O Si O Si Si O Si O O O Hf O O Hf O O Hf O O O Hf O O Hf Hf Hf O O Hf Hf O O O Hf Hf O O O O O O O Hf O Hf Hf Hf O O O O O O O Hf O O Hf O O Hf O Hf O O O Hf Hf O Hf O O O O O O O O Hf Hf O O O O O O Be Be Be Be O O O Zr O Zr O O Zr O Zr", "tags": "10011101101011011000001010011010111000100000101001110010001011000011011122122111111212222111221121222212211112121222111122112111111121211222212111111111111111111111", "positions_angstrom": [[6.668, 4.252, 12.756], [8.244, 7.063, 5.472], [1.873, 1.411, 7.291], [7.702, 3.682, 13.91], [10.469, 5.558, 16.124], [2.651, 6.392, 10.419], [1.326, 9.439, 7.56], [6.021, 6.669, 8.743], [9.556, 2.468, 9.891], [7.905, 9.722, 8.767], [7.69, 2.077, 13.903], [9.821, 8.393, 6.75], [9.116, 10.051, 11.898], [4.678, 5.918, 12.062], [4.308, 3.884, 6.68], [1.989, 2.251, 12.622], [5.102, 3.676, 10.745], [9.495, 9.501, 9.097], [7.973, 9.884, 5.556], [5.726, 4.216, 5.957], [7.394, 2.097, 5.824], [3.8, 10.243, 7.785], [9.228, 4.12, 13.619], [7.485, 3.846, 7.873], [5.661, 6.546, 7.279], [7.238, 3.66, 6.26], [0.405, 1.994, 7.04], [0.269, 2.27, 10.894], [7.3, 5.956, 9.457], [1.698, 5.361, 8.027], [3.77, 7.169, 15.366], [2.68, 9.256, 8.408], [2.522, 3.671, 10.358], [2.708, 9.807, 11.577], [8.292, 1.661, 10.476], [7.784, 0.582, 7.886], [1.443, 4.853, 6.496], [3.001, 4.612, 5.986], [4.041, 3.664, 13.198], [8.394, 4.509, 5.482], [8.338, 4.94, 8.731], [3.43, 1.327, 7.68], [1.965, 6.646, 8.966], [0.536, 7.417, 9.023], [7.812, 0.296, 11.298], [4.382, 4.26, 8.284], [9.223, 4.165, 9.915], [0.031, 8.687, 8.153], [7.431, 8.528, 7.728], [2.509, 9.743, 9.958], [2.996, 7.193, 16.852], [3.807, 8.713, 14.718], [0.649, 3.451, 6.403], [0.347, 5.81, 5.693], [7.132, 9.818, 10.136], [4.195, 2.248, 6.593], [9.213, 5.822, 6.008], [9.158, 5.789, 7.635], [5.154, 4.366, 12.236], [9.852, 1.128, 6.16], [6.588, 0.411, 12.315], [1.434, 3.247, 11.492], [8.248, 0.815, 6.332], [3.086, 7.684, 8.347], [8.273, 8.459, 6.313], [10.147, 2.132, 8.436], [4.033, 6.986, 11.065], [3.956, 3.415, 9.641], [3.798, 1.894, 9.153], [1.359, 2.965, 18.031], [1.286, 9.863, 12.257], [5.164, 7.31, 9.935], [9.306, 1.362, 20.856], [5.382, 10.198, 21.556], [3.059, 6.066, 14.445], [4.108, 3.056, 22.754], [5.582, 6.519, 21.244], [5.076, 9.764, 19.461], [9.585, 8.305, 20.308], [3.919, 4.538, 18.557], [0.679, 2.38, 16.677], [8.367, 6.465, 14.385], [3.408, 9.916, 17.638], [3.002, 8.081, 22.5], [7.905, 7.686, 17.167], [1.214, 4.732, 21.061], [5.476, 2.986, 21.214], [7.936, 1.319, 22.392], [0.544, 6.728, 21.044], [9.327, -0.146, 16.571], [5.257, 2.956, 19.067], [9.102, 1.427, 18.223], [2.762, 4.734, 22.363], [3.563, 10.036, 22.949], [9.136, 4.263, 20.659], [7.437, 6.944, 20.206], [0.143, 2.93, 21.321], [4.331, 0.982, 18.71], [6.181, 8.467, 22.045], [7.03, 6.306, 22.741], [3.968, 4.639, 20.718], [6.496, 4.704, 20.837], [4.662, 4.198, 16.841], [8.896, 9.84, 22.354], [1.307, 8.676, 21.591], [0.99, 6.448, 17.566], [3.362, 1.624, 14.622], [3.863, 10.528, 15.766], [8.194, 5.272, 19.177], [8.157, 7.94, 21.915], [0.218, 2.725, 19.146], [9.304, 2.989, 22.873], [4.74, 6.424, 18.974], [1.631, 3.064, 22.926], [1.732, 6.49, 22.805], [1.286, 1.073, 21.385], [7.984, 10.403, 18.808], [9.076, 8.881, 18.189], [8.686, 9.279, 14.432], [1.759, 10.472, 15.542], [10.393, 10.169, 20.792], [4.035, 8.109, 20.842], [5.352, 6.908, 15.574], [1.311, 1.916, 14.769], [6.319, 0.376, 23.131], [7.146, 6.316, 15.958], [10.548, 10.41, 18.875], [8.007, 3.177, 18.596], [10.7, 7.637, 14.051], [3.707, 8.124, 18.79], [10.617, 9.302, 15.29], [7.127, 4.21, 15.35], [8.068, 4.632, 22.239], [5.882, 10.294, 14.884], [6.599, 1.257, 20.827], [1.934, 7.243, 19.329], [10.334, 0.765, 13.984], [6.829, 3.071, 22.722], [9.46, 6.365, 22.251], [3.985, 1.259, 20.878], [4.187, 6.347, 22.763], [7.829, 0.5, 15.044], [2.861, 1.455, 22.524], [1.593, 3.987, 14.499], [7.806, 1.75, 16.586], [2.767, 2.304, 18.475], [6.972, 5.21, 17.641], [3.701, 8.412, 11.838], [0.704, 4.624, 11.91], [9.89, 5.142, 11.338], [3.464, 1.925, 13.079], [3.003, 4.55, 14.16], [10.452, 10.554, 12.575], [10.74, 8.231, 17.006], [10.015, 6.134, 18.941], [9.354, 6.445, 11.732], [8.647, 7.823, 12.958], [3.781, 0.37, 12.254], [10.58, 5.524, 14.2], [6.656, 8.139, 12.656], [1.899, 4.549, 17.982], [6.443, 3.184, 17.163], [5.095, 1.34, 16.926], [5.377, 9.493, 13.077]]}, "run_times": ["melt and quench of 2 cells with the learned potential PET-MAD, 64 runs (164 atoms): 2,131 to 5,766 s each on 4 vCPUs (AMD EPYC, Intel Xeon).", "r²SCAN relaxation, 128 runs (164 atoms): 101 to 643 s each on 16 vCPUs (AMD EPYC, Intel Xeon).", "HSE06 single point, 4 runs (164 atoms): 531 to 794 s each on 16 vCPUs (AMD EPYC, Intel Xeon)."]}